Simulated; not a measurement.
{"material": "amorphous SiO₂/largely crystalline HfO₂ with an oxide layer of 75% Zr and 25% Pr", "family": "dipole layers between amorphous silica and largely crystalline hafnia", "design": {"dopant": "Pr", "codopant": "Zr", "share": 75}, "added_cations_1e14_per_cm2": {"Pr": 1.81, "Zr": 5.44}, "method": "Learned potentials made this structure. NEP89 quenched the two films, and PET-MAD relaxed them, and then, with every mass set to 25 u, melted the middle of the stack at 5000 K, held it at 3200 K for 4.5 ps, cooled it to 1400 K in 9 ps and then to 100 K, and relaxed it. r²SCAN in our DFT code at 500 eV (PAW, Γ point, dipole correction) then relaxed it for up to 12 steps, towards 0.12 eV/Å. Atoms tagged 0 stayed where the potentials put them, and those tagged 2 moved as one body. The undoped stacks' and crystalline oxides' values were calculated beforehand in our DFT code, with the same PAW files. A threshold shift is the vacuum step of a blank, which is the same stack with a layer of HfO₂, less this stack's. The learned potential is poor for open 4f shells, so it melted La in place of Pr, and only the DFT relaxation tells the two apart. There Pr is trivalent, with its 4f electrons held in the core, so their levels are left out of the gap.", "check_against_measurements": "This method missed its check: for six elements, differences between mean shifts were 0.32 V off, where 0.25 was allowed and predicting no change gives 0.44. That supports a large change's direction, and not its size. The other quantities are unchecked. No measured shift was compared for Pr. No measured shift was compared for Zr.", "limits": "There is no silicon channel, gate metal or fixed charge, and the layer was put at the interface by hand. The potentials have no explicit long-range electrostatics. PET-MAD's energies favour large dipoles more than r²SCAN's do, so it probably exaggerates differences between layers. The slab's free faces can set its gap. The melt's height is fixed by an assumed volume for each oxide, which the added thickness mostly repeats.", "note": "This is one small glass. Its step scatters from glass to glass by 0.6 to 1.2 V, depending on the layer, so only the mean of many is a prediction. A state's shares are as our DFT code divides it among the atoms, and another division would give other shares.", "caution": "Some of these results are doubtful; see the notes after them.", "zero_of_the_shifts": "The blank only adds HfO₂ to HfO₂, which should shift nothing, yet its vacuum step lies 0.26 ± 0.05 V from that of the stack with no layer, for an unknown cause. So the zero of these shifts is unsure by about that much, and those from the blank were mostly more negative than the measured ones.", "threshold_shift_of_all_cells_V": {"mean": -0.261, "standard_error": 0.068, "cells": 128, "mean_from_the_stack_with_no_layer": 0.004}, "r2SCAN": {"vacuum_step_hafnia_less_silica_eV": -1.844, "slab_gap_eV": 3.963, "highest_filled_state_shares": {"Si": 0.03, "O": 0.95, "Hf": 0.0, "Zr": 0.0, "Pr": 0.01}, "lowest_empty_state_shares": {"Si": 0.0, "O": 0.4, "Hf": 0.59, "Zr": 0.01, "Pr": 0.0}, "threshold_shift_V": -0.248, "largest_force_left_eV_per_angstrom": 0.092, "dopants": {"Pr": {"effective_coordination_number": 5.36, "oxygen_bond_angstrom": 2.428, "share_of_its_oxygens_on_Si": 0.42, "share_of_its_oxygens_on_Hf": 0.42}, "Zr": {"effective_coordination_number": 5.27, "oxygen_bond_angstrom": 2.084, "share_of_its_oxygens_on_Si": 0.21, "share_of_its_oxygens_on_Hf": 0.54}}, "Si_O_Si_bridges": 45, "oxygens_on_one_Si": 6, "O_O_bonds": 0}, "structure_from_the_learned_potentials": {"cell_angstrom": [10.5, 10.5, 29.0], "elements": "Si O Si Si Si O O O O Si O O Si O O O O O Si O O Si O O Si Si O Si O Si O O O O Si O O Si O Si O O O Si Si O Si Si Si O Si O O O Si O O O O O O O O Si O O O O O Si O O O Hf Hf Hf Hf Hf Hf O Hf O Hf O O O O O Hf Hf O O O O Hf O O O Hf O O O O O Hf O O O O Hf Hf Hf Hf O O O O O O O O Hf O Hf O O O Hf O O O O Hf O O O O Hf O Hf O O Hf O Zr Zr O Pr O O O O O Zr O Pr O O O O O Zr Zr O Zr O O", "tags": "11110110001110111110001100100110001001000111100100111100011001000011011112122121111121212221122221111212121121221211221111211221112211222222122211111111111111111111111", "positions_angstrom": [[9.196, 7.316, 11.827], [8.057, 0.427, 12.087], [5.429, 8.623, 10.844], [2.18, 7.079, 9.301], [8.864, 7.868, 6.234], [0.016, 1.41, 12.112], [1.28, 5.774, 9.647], [5.533, 2.681, 6.571], [7.373, 4.471, 5.931], [2.384, 2.802, 8.786], [3.524, 8.583, 18.218], [9.578, 4.35, 10.096], [5.136, 5.526, 11.56], [10.433, 10.126, 8.462], [4.388, 9.632, 10.094], [8.981, 1.32, 9.776], [9.123, 7.716, 10.247], [3.177, 1.574, 9.538], [7.872, 7.45, 9.251], [9.747, 3.645, 5.282], [7.304, 3.575, 8.375], [9.928, 2.061, 5.662], [5.011, 7.166, 11.497], [0.152, 7.727, 12.305], [4.35, 5.27, 8.691], [6.373, 3.944, 7.081], [2.239, 7.938, 10.653], [0.784, 9.171, 7.45], [3.167, 4.187, 8.572], [2.418, 5.178, 12.993], [2.088, 9.448, 12.74], [6.188, 0.344, 5.552], [8.029, 0.079, 7.398], [1.421, 7.861, 8.135], [0.672, 4.498, 10.433], [2.064, 2.247, 7.323], [4.922, 0.519, 7.905], [7.992, 4.497, 12.642], [10.311, 8.581, 6.313], [8.949, 4.845, 6.064], [3.718, 6.763, 8.77], [6.832, 3.547, 18.115], [8.125, 8.207, 12.629], [8.497, 4.583, 8.911], [4.562, 0.688, 9.485], [1.906, 10.106, 6.766], [2.13, 1.106, 6.19], [9.043, 1.577, 11.434], [5.07, 1.144, 6.405], [5.334, 5.141, 7.422], [7.441, 9.635, 12.848], [5.94, 9.521, 12.131], [5.572, 1.458, 10.451], [7.604, 5.866, 9.344], [7.746, 10.481, 5.792], [3.649, 1.097, 5.606], [9.071, 6.394, 5.558], [5.126, 4.96, 10.057], [8.904, 5.759, 12.12], [9.815, 1.931, 7.291], [0.899, 1.515, 5.191], [5.059, 10.448, 16.067], [9.45, 4.824, 7.621], [9.256, 0.728, 8.23], [8.181, 7.773, 7.718], [7.981, 8.925, 5.352], [3.87, 4.82, 12.32], [8.333, 3.016, 11.953], [8.751, 1.072, 5.075], [1.732, 7.99, 12.185], [6.613, 8.303, 9.781], [1.182, 3.114, 9.786], [1.8, 6.328, 20.038], [7.028, 9.167, 23.496], [5.278, 7.558, 18.685], [8.778, 6.583, 22.397], [5.275, 1.332, 22.395], [3.527, 4.922, 19.876], [5.276, 6.581, 22.398], [1.72, 0.123, 15.762], [7.042, 4.939, 19.774], [6.741, 8.903, 18.069], [8.676, 2.348, 18.183], [1.761, 9.013, 19.997], [1.775, 10.462, 23.866], [0.185, 0.882, 18.177], [0.031, 5.175, 21.918], [1.696, 3.822, 20.063], [0.027, 9.17, 23.497], [1.776, 6.582, 22.402], [0.023, 10.424, 21.913], [1.771, 1.055, 20.251], [3.483, 3.568, 18.39], [3.524, 10.419, 21.911], [0.027, 3.918, 23.499], [7.028, 2.445, 22.107], [1.774, 2.768, 23.922], [7.024, 6.374, 18.286], [8.72, 7.595, 18.263], [5.294, 3.807, 20.097], [8.766, 6.293, 20.271], [8.778, 8.019, 23.924], [5.252, 9.037, 20.09], [5.276, 10.46, 23.868], [7.007, 10.232, 19.799], [0.028, 7.7, 22.107], [10.164, 10.168, 14.381], [0.311, 8.698, 17.952], [8.774, 10.461, 23.872], [3.466, 10.101, 19.778], [8.778, 1.332, 22.396], [3.527, 9.168, 23.495], [0.084, 10.13, 19.786], [1.776, 8.022, 23.925], [5.252, 1.06, 20.24], [8.662, 3.454, 16.496], [7.028, 10.418, 21.911], [3.526, 7.694, 22.11], [8.698, 8.627, 16.495], [0.035, 3.467, 18.201], [8.698, 3.746, 19.844], [5.206, 2.374, 18.607], [0.026, 2.452, 22.104], [1.739, 2.375, 18.586], [3.937, 6.032, 18.179], [7.028, 7.694, 22.108], [8.774, 5.21, 23.868], [1.864, 7.391, 18.31], [6.821, 1.007, 18.198], [8.736, 1.027, 20.144], [5.277, 2.768, 23.921], [3.523, 5.167, 21.915], [10.389, 4.908, 19.77], [8.688, 0.818, 16.605], [7.024, 5.168, 21.913], [3.526, 2.445, 22.108], [5.274, 5.209, 23.871], [3.525, 3.916, 23.498], [8.778, 2.769, 23.924], [1.774, 1.334, 22.393], [7.136, 9.941, 14.372], [5.277, 8.019, 23.922], [7.027, 3.916, 23.496], [1.776, 5.211, 23.878], [7.032, 10.122, 16.361], [3.51, 4.614, 16.41], [1.191, 4.623, 11.995], [0.128, 4.572, 16.028], [3.157, 1.405, 13.899], [1.893, 5.985, 16.798], [10.134, 6.11, 18.089], [6.442, 4.883, 12.255], [6.377, 2.426, 14.329], [10.282, 10.082, 16.362], [5.285, 6.341, 20.308], [5.273, 1.542, 12.671], [8.79, 9.027, 19.69], [2.389, 6.802, 13.058], [2.306, 4.601, 14.491], [5.252, 5.164, 15.688], [4.821, 2.726, 16.506], [1.219, 0.497, 13.542], [3.491, 1.143, 15.921], [3.441, 0.994, 18.224], [6.742, 3.766, 15.654], [2.037, 2.886, 16.508], [8.141, 4.538, 14.242]]}, "structure_after_r2SCAN": {"cell_angstrom": [10.5, 10.5, 29.0], "elements": "Si O Si Si Si O O O O Si O O Si O O O O O Si O O Si O O Si Si O Si O Si O O O O Si O O Si O Si O O O Si Si O Si Si Si O Si O O O Si O O O O O O O O Si O O O O O Si O O O Hf Hf Hf Hf Hf Hf O Hf O Hf O O O O O Hf Hf O O O O Hf O O O Hf O O O O O Hf O O O O Hf Hf Hf Hf O O O O O O O O Hf O Hf O O O Hf O O O O Hf O O O O Hf O Hf O O Hf O Zr Zr O Pr O O O O O Zr O Pr O O O O O Zr Zr O Zr O O", "tags": "11110110001110111110001100100110001001000111100100111100011001000011011112122121111121212221122221111212121121221211221111211221112211222222122211111111111111111111111", "positions_angstrom": [[9.052, 7.368, 11.831], [7.953, 0.419, 11.916], [5.281, 8.559, 10.69], [2.165, 7.052, 9.274], [8.864, 7.868, 6.234], [-0.206, 1.573, 12.023], [1.239, 5.75, 9.529], [5.533, 2.681, 6.571], [7.373, 4.471, 5.931], [2.384, 2.802, 8.786], [2.855, 8.75, 17.922], [9.533, 4.318, 10.077], [4.989, 5.542, 11.533], [10.433, 10.126, 8.462], [4.228, 9.583, 9.996], [8.881, 1.374, 9.7], [8.926, 7.854, 10.284], [3.118, 1.544, 9.513], [7.775, 7.453, 9.217], [9.747, 3.645, 5.282], [7.304, 3.575, 8.375], [9.928, 2.061, 5.662], [4.817, 7.161, 11.404], [0.038, 7.71, 12.278], [4.35, 5.27, 8.691], [6.373, 3.944, 7.081], [2.159, 7.882, 10.643], [0.784, 9.171, 7.45], [3.167, 4.187, 8.572], [2.249, 5.241, 12.886], [1.914, 9.485, 12.664], [6.188, 0.344, 5.552], [8.029, 0.079, 7.398], [1.421, 7.861, 8.135], [0.619, 4.505, 10.343], [2.064, 2.247, 7.323], [4.922, 0.519, 7.905], [7.82, 4.556, 12.558], [10.311, 8.581, 6.313], [8.949, 4.845, 6.064], [3.718, 6.763, 8.77], [6.176, 3.734, 17.872], [8.041, 8.247, 12.733], [8.479, 4.586, 8.892], [4.492, 0.659, 9.484], [1.906, 10.106, 6.766], [2.13, 1.106, 6.19], [8.826, 1.666, 11.33], [5.07, 1.144, 6.405], [5.334, 5.141, 7.422], [7.324, 9.68, 12.716], [5.878, 9.418, 11.944], [5.41, 1.349, 10.586], [7.597, 5.864, 9.334], [7.746, 10.481, 5.792], [3.649, 1.097, 5.606], [9.071, 6.394, 5.558], [5.124, 4.936, 10.052], [8.748, 5.804, 12.03], [9.815, 1.931, 7.291], [0.899, 1.515, 5.191], [4.508, 10.695, 15.572], [9.45, 4.824, 7.621], [9.256, 0.728, 8.23], [8.181, 7.773, 7.718], [7.981, 8.925, 5.352], [3.685, 4.862, 12.228], [8.111, 3.092, 11.842], [8.751, 1.072, 5.075], [1.614, 8.001, 12.149], [6.416, 8.21, 9.599], [1.167, 3.115, 9.765], [1.126, 6.495, 19.72], [6.351, 9.348, 23.192], [4.613, 7.736, 18.388], [8.101, 6.763, 22.094], [4.599, 1.512, 22.091], [2.87, 5.093, 19.587], [4.599, 6.761, 22.095], [1.121, 0.309, 15.531], [6.387, 5.113, 19.477], [6.049, 9.098, 17.771], [8.08, 2.489, 17.969], [1.098, 9.175, 19.716], [1.098, 10.642, 23.562], [-0.482, 1.06, 17.92], [-0.646, 5.355, 21.614], [1.062, 3.988, 19.806], [-0.65, 9.35, 23.193], [1.099, 6.762, 22.098], [-0.653, 10.604, 21.609], [1.123, 1.211, 19.957], [2.842, 3.722, 18.126], [2.848, 10.599, 21.607], [-0.65, 4.098, 23.195], [6.351, 2.625, 21.803], [1.098, 2.948, 23.619], [6.37, 6.56, 17.995], [8.073, 7.746, 17.964], [4.632, 3.982, 19.835], [8.11, 6.478, 19.96], [8.101, 8.199, 23.62], [4.586, 9.196, 19.81], [4.599, 10.64, 23.564], [6.335, 10.396, 19.501], [-0.649, 7.88, 21.803], [9.673, 10.158, 14.091], [-0.328, 8.862, 17.647], [8.098, 10.641, 23.568], [2.799, 10.249, 19.486], [8.101, 1.512, 22.093], [2.85, 9.348, 23.192], [-0.566, 10.277, 19.495], [1.1, 8.202, 23.622], [4.606, 1.227, 19.943], [8.047, 3.616, 16.358], [6.352, 10.598, 21.608], [2.849, 7.874, 21.806], [8.028, 8.814, 16.216], [-0.58, 3.632, 17.968], [8.054, 3.929, 19.571], [4.578, 2.562, 18.345], [-0.65, 2.632, 21.8], [1.098, 2.54, 18.326], [3.276, 6.209, 17.889], [6.351, 7.875, 21.804], [8.097, 5.39, 23.565], [1.203, 7.517, 17.967], [6.19, 1.181, 17.895], [8.054, 1.196, 19.868], [4.6, 2.948, 23.617], [2.846, 5.347, 21.612], [9.752, 5.09, 19.475], [8.097, 0.987, 16.292], [6.348, 5.349, 21.609], [2.849, 2.625, 21.804], [4.598, 5.389, 23.567], [2.849, 4.096, 23.195], [8.102, 2.949, 23.621], [1.097, 1.514, 22.089], [6.709, 10.203, 14.096], [4.6, 8.199, 23.618], [6.35, 4.096, 23.193], [1.1, 5.391, 23.574], [6.431, 10.324, 16.099], [2.99, 4.795, 16.172], [1.038, 4.724, 11.904], [-0.427, 4.604, 15.736], [2.677, 1.51, 13.698], [1.256, 6.144, 16.472], [9.505, 6.289, 17.79], [6.278, 5.037, 12.335], [5.942, 2.605, 14.127], [9.655, 10.22, 16.06], [4.613, 6.519, 20.004], [4.902, 1.124, 12.815], [8.128, 9.204, 19.367], [2.286, 6.857, 13.064], [1.993, 4.621, 14.34], [4.743, 5.363, 15.487], [4.216, 2.925, 16.238], [0.844, 0.489, 13.366], [2.88, 1.353, 15.705], [2.833, 1.138, 17.938], [6.229, 3.955, 15.407], [1.39, 3.0, 16.265], [8.018, 4.59, 14.158]]}, "notes_on_the_results": {"known_limit": "Where our DFT code holds a lanthanide's 4f shell in the core, it uses pslibrary's PAW files with an added f projector. That projector was set by agreement with VASP, so a repeat in VASP isn't wholly independent. "}, "run_times": ["melt and quench of 2 cells with the learned potential PET-MAD, 64 runs (167 atoms): 2,138 to 7,939 s each on 4 vCPUs (AMD EPYC, Intel Xeon).", "r²SCAN relaxation in our DFT code, 128 runs (167 atoms): 136 to 1,283 s each on 16 vCPUs (AMD EPYC, Intel Xeon).", "HSE06 single point in our DFT code, 4 runs (167 atoms): 531 to 1,352 s each on 16 vCPUs (AMD EPYC, Intel Xeon)."]}